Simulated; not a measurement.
{"formula": "BaAuSeF", "space_group": "Cmme", "property": "electronic permittivity and Born charges", "method": {"name": "HSE06 perturbation theory, with the ions held, on the structure from r²SCAN", "program": "dft", "known_error": "In our tests of HSE06 on 19 crystals without moments, the electronic permittivity was typically 2% from the measured one, and at worst 35% too low."}, "notes": ["The indices and the reflectance, at normal incidence, hold well below the gap and above the vibrations, and the polarisability is by Clausius and Mossotti's relation. A single permittivity is a mean over directions, and the single index and the reflectance follow from the mean electronic permittivity. The principal indices are listed lowest first, and the birefringence is their spread.", "Tensors have x along a and y in the plane of a and b, and a Born tensor is that of the atom at its site's listed position, with a row for each direction of the field.", "The structure's stability wasn't tested in HSE06.", "The values leave out spin–orbit coupling.", "The remaining notes are on the crystal's structure and ground state.", "In our tests on compounds of Rh, Ir, Pd, Pt or Au with oxygen or a halogen, the gap in r²SCAN was typically 30 to 50% narrower than HSE06's, which may itself be too wide.", "With spin–orbit coupling a gap in r²SCAN is usually too narrow, so it needn't be nearer the real one than the gap without."], "caution": "Some of these results are doubtful; see the notes after them.", "structure": {"cell": {"a": 6.34, "b": 6.42, "c": 9.298}, "sites": [["Ba", "4g", 0, 0.25, 0.3456], ["Au", "4c", 0, 0, 0], ["Se", "4g", 0, 0.25, 0.7991], ["F", "4b", 0.25, 0, 0.5]], "relaxed_in": "r²SCAN", "starting_structure": "a guess, made by putting other elements into another crystal's structure, and relaxing or resizing it with learned potentials"}, "values": {"electronic_permittivity": 5.05, "refractive_index": 2.25, "principal_refractive_indices": [2.047, 2.247, 2.43], "birefringence": 0.382, "reflectance_below_the_gap": 0.147, "electronic_polarisability_Å3_per_formula_unit": 13.0, "electronic_permittivity_tensor": [[5.05, 0, 0], [0, 5.9, 0], [0, 0, 4.19]], "born_charges_e": [{"site": "Ba", "mean": 2.97, "tensor": [[2.69, 0, 0], [0, 2.85, 0], [0, 0, 3.37]]}, {"site": "Au", "mean": 0.48, "tensor": [[0.48, 0, 0], [0, 0.71, -1.15], [0, -0.56, 0.24]]}, {"site": "Se", "mean": -1.7, "tensor": [[-1.71, 0, 0], [0, -2.06, 0], [0, 0, -1.34]]}, {"site": "F", "mean": -1.74, "tensor": [[-1.46, 0, 0], [0, -1.51, 0], [0, 0, -2.27]]}]}, "ground_state": {"method": "r²SCAN", "program": "dft", "energy_above_hull_meV_per_atom": 0, "magnetic_order": "none"}, "notes_on_the_results": {"notes": ["Those differ slightly, which adds to the error of any difference between the runs, and can by itself fail a check.", "The field's k-mesh was a little too coarse. So HSE06's response is corrected by two thirds of the change that r²SCAN shows from that mesh to a converged one, since HSE06's electronic permittivity changed by about that share in our tests. Uncorrected, the mean electronic permittivity is 4.97."]}, "run_times": {"this_property": ["HSE06 single point (8 atoms, 32 k-points): 13 s on 16 vCPUs (AMD EPYC).", "HSE06 DFPT permittivity and Born charges with their ground state (8 atoms, 32 k-points): 7.8 min on 16 vCPUs (AMD EPYC).", "r²SCAN DFPT permittivity and Born charges with their ground state (8 atoms, 32 k-points): 1.9 min on 4 vCPUs (AMD EPYC).", "r²SCAN DFPT permittivity and Born charges with their ground state (8 atoms, 72 k-points, further k-points of its own for the field's response): 39 s on 16 vCPUs (AMD EPYC).", "Together these used 2.4 vCPU-hours."]}}